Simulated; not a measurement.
{"formula": "La2MnVO6", "space_group": "P2_1/c", "property": "a calculation that gave no result", "of": {"calculation": "a fit to the energies of spin orders", "settings": {"transition": "Curie"}}, "method": {"name": "a fit to the energies of spin orders, for the crystal as relaxed in r²SCAN+U (U = 1.7 eV on Mn and 1 eV on V)", "program": "The DFT code for the ground state"}, "notes": ["The remaining notes are on the crystal's structure and ground state.", "In our tests on oxides, the gap in r²SCAN with a U missed measured ones by 0.5 eV on average, and was about as often too wide as too narrow.", "r²SCAN+U can choose the wrong magnetic order, or give one to a crystal that really has none."], "caution": "The crystal's structure or ground state is in some doubt; see the notes after the results.", "structure": {"cell": {"a": 5.586, "b": 5.614, "c": 9.73, "beta": 125.02}, "sites": [["La", "4e", 0.2559, 0.0416, 0.7485], ["Mn", "2a", 0, 0, 0], ["V", "2d", 0.5, 0, 0.5], ["O", "4e", 0.1749, 0.0207, 0.2598], ["O", "4e", 0.2614, 0.6969, 0.0438], ["O", "4e", 0.3537, 0.2248, 0.0466]], "relaxed_in": "r²SCAN+U (U = 1.7 eV on Mn and 1 eV on V)", "starting_structure": "a calculated one from the Materials Project"}, "ground_state": {"method": "r²SCAN+U", "program": "dft", "energy_above_hull_meV_per_atom": 0, "magnetic_order": "ferromagnetic", "kind_of_order_is_decided_in_this_method": false}, "notes_on_the_results": {"notes": ["The calculation in r²SCAN+U (U = 1.7 eV on Mn and 1 eV on V) gave no ordering temperature. The couplings were to be fitted to the energies of collinear orders. 14 runs were made, in cells of up to 40 atoms, of which 3 are left out, for moments that changed their sizes or directions. The k-meshes have 36 to 72 points. That leaves too few to fix the couplings, so there are no values. Spins that turn over or change size with their order don't follow a Heisenberg model.", "The remaining notes are on the crystal's structure and ground state.", "The magnetic order is undecided, since the lowest states are too close to rank with confidence.", "The gap depends on the order: in r²SCAN+U and on the same k-points, another state, with opposed spins and no net moment, has a gap that is 0.09 eV wider."]}, "run_times": {"this_calculation": ["r²SCAN+U single point, 14 runs (spin-polarised): from 20 s (20 atoms, 72 k-points) to 2.8 min (40 atoms, 36 k-points) on 16 vCPUs, summing to 18 min."]}}